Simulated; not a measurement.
{"formula": "MnFe2Ru", "space_group": "F-43m", "property": "magnetic ground state among collinear orders", "method": {"name": "r²SCAN", "program": "dft", "known_error": "On metals of V to Ni other than oxides and halides in our tests, it told rightly whether a magnet has a net moment or is an antiferromagnet in 82 of 96, made strong magnets' net moments 14% too large on average, and gave moments to 13 of 22 that have no magnetic order. Its competing phases and elements may have used any of our builds. Put on one zero, their energies agreed within 0.13 meV per atom in nine of ten, but about one magnetic run in fifty ended in another state."}, "notes": ["The moments are spins alone, and a site's is that within a sphere whose radius is about 0.4 of its atom's shortest bond.", "A label such as Fe1 counts that element's sites, in the structure's order.", "r²SCAN puts the magnetic metals Cr, Fe and Co too low in energy beside many of their compounds, so one that has been made can seem unstable, most of all where that element is among its competing phases.", "Plain r²SCAN's moments in the antiferromagnetic metals that we tested were about right where the measured ones are large, but 1 to 2 μB too high where those are about 2 μB or less. Plain r²SCAN also gives moments, small or large, to many metals that have no magnetic order."], "caution": "Some of these results are doubtful; see the notes after them.", "structure": {"cell": {"a": 5.903}, "sites": [["Mn", "4a", 0, 0, 0], ["Fe", "4b", 0.5, 0.5, 0.5], ["Fe", "4c", 0.25, 0.25, 0.25], ["Ru", "4d", 0.75, 0.75, 0.75]], "relaxed_in": "r²SCAN", "starting_structure": "a calculated one from the Alexandria database"}, "values": {"magnetic_order": "antiferromagnetic", "kind_of_order_is_decided_in_this_method": true, "net_moment_μB_per_formula_unit": 0.0, "site_moments_μB": {"Mn": [3.39, -3.39], "Fe1": [3.05, -3.05], "Fe2": [2.73, -2.73], "Ru": [0.29, -0.29]}, "list_of_orders": [{"order": "the ground state's order (spins opposed in 1/4 of the Fe2–Mn pairs at 2.52 Å, 1/4 of the Fe1–Fe2 pairs at 2.52 Å and half of the Fe1–Mn pairs at 2.91 Å)", "energy_meV_per_magnetic_atom": -60}, {"order": "Fe opposed to Mn (spins opposed in all of the Fe2–Mn pairs at 2.52 Å, none of the Fe1–Fe2 pairs at 2.52 Å and all of the Fe1–Mn pairs at 2.91 Å)", "energy_meV_per_magnetic_atom": -17.6}, {"order": "parallel spins (2.5 μB on Mn)", "energy_meV_per_magnetic_atom": 0}]}, "ground_state": {"method": "r²SCAN", "program": "dft", "energy_above_hull_meV_per_atom": 120}, "notes_on_the_results": {"notes": ["By their coarse meshes of k-points, the list's energies can be several meV off.", "The crystal's relaxation moved far from the starting structure.", "The crystal's relaxation began in space group I-4m2 with 4 atoms in the primitive cell, and ended within 0.03 Å of the higher symmetry of space group F-43m.", "Spins are opposed in 1/4 of the Fe1–Fe2 pairs at 2.56 Å and in 1/4 of the Fe2–Mn pairs at 2.56 Å.", "This is the lowest state found from 23 collinear starts. The list's distances and energies, per Mn or Fe atom, are from rougher runs with fewer k-points, on the structure relaxed from parallel spins. With the two compared states relaxed and with the full k-points, this state lies 82 meV per Mn or Fe atom below parallel spins. The list leaves out further states, from +43 up.", "In its magnetic order, a distortion strains the crystal by up to 1.5% and shifts atoms by up to 0.03 Å, which is averaged out in the structure that is given."]}}